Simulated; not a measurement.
{"formula": "Er(SeO3)Cl", "space_group": "Pnma", "property": "elastic stiffness", "method": {"name": "r²SCAN, from the stresses under strains of about 1% with the atoms relaxed, at 0 K", "program": "our DFT code", "known_error": "In our tests of r²SCAN on semiconductors and insulators without moments, the bulk modulus was typically 6% from the measured one (167 crystals), and the shear modulus 4%, mostly too high (57)."}, "notes": ["The constants are the independent ones, in Voigt's notation, with x along a and y in the plane of a and b.", "The first three moduli are a polycrystal's, as Hill's means of Reuss's and Voigt's bounds, and they give the sound speeds and the Debye temperature. The hydrostatic bulk modulus is a single crystal's, in the limit of zero pressure. The minimum conductivity is Cahill's estimate of what vibrations alone would carry in the same solid fully disordered, at high temperature, and isn't the crystal's.", "An elastically stable crystal can still have unstable vibrations.", "With 4f held in the core, any softening from those electrons' order or their response to a strain is left out. In our tests on 19 such crystals of trivalent lanthanides, eight of them elements, the bulk modulus was typically 4% from the measured one.", "The remaining notes are on the crystal's structure and ground state.", "Er is calculated as trivalent, with its 4f electrons held in the core, so their moment and levels are left out. Its PAW file is pslibrary's, regenerated with an added f projector that was set by agreement with VASP.", "The gap in r²SCAN is usually too narrow, but the 4f levels that are left out, above all Pr's and Tb's, can really lie inside a wide gap, and make the real one narrower still."], "caution": "Some of these results are doubtful; see the notes after them.", "structure": {"cell": {"a": 7.248, "b": 6.869, "c": 8.715}, "sites": [["Er", "4c", 0.1014, 0.25, 0.0386], ["Se", "4c", 0.2107, 0.25, 0.6331], ["Cl", "4c", 0.4332, 0.25, 0.1856], ["O", "4c", 0.2501, 0.25, 0.8222], ["O", "8d", 0.1397, 0.572, 0.0693]], "relaxed_in": "r²SCAN", "starting_structure": "a measured one from the Crystallography Open Database"}, "values": {"bulk_modulus_GPa": 46.3, "shear_modulus_GPa": 23.9, "young_modulus_GPa": 61.3, "poisson_ratio": 0.28, "elastically_stable": true, "elastic_constants_GPa": {"C11": 40.2, "C12": 13.2, "C13": 40.5, "C22": 178, "C23": 28.4, "C33": 124, "C44": 22.6, "C55": 41.6, "C66": 6.9}, "density_g_per_cm3": 5.05, "hydrostatic_bulk_modulus_GPa": 36.4, "bulk_modulus_bounds_GPa": [36.4, 56.2], "shear_modulus_bounds_GPa": [16.3, 31.5], "universal_anisotropy_index": 5.2, "bulk_over_shear_modulus": 1.93, "young_moduli_along_x_y_z_GPa": [26.9, 171, 81.6], "linear_compressibilities_along_x_y_z_per_TPa": [24.4, 3.94, -0.81], "longitudinal_sound_speed_km_per_s": 3.94, "transverse_sound_speed_km_per_s": 2.18, "mean_sound_speed_km_per_s": 2.43, "debye_temperature_K": 275, "minimum_lattice_thermal_conductivity_W_per_m_K": 0.67}, "ground_state": {"method": "r²SCAN", "program": "our DFT code", "energy_above_hull_meV_per_atom": 0, "magnetic_order_without_4f_moments": "none"}, "notes_on_the_results": {"notes": ["The crystal is so anisotropic that its polycrystal's moduli are only a rough guide."]}, "run_times": {"this_property": ["Our DFT code, r²SCAN relaxation in a fixed cell for the elastic constants, 7 runs (24 atoms, 48 k-points): from 9 s (1 step) to 32 s (6 steps) on 16 vCPUs (AMD EPYC), summing to 3.0 min."]}}